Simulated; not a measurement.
{"conductor": "Al3Ir (space group P6_3/mmc)", "space_group": "P6_3/mmc (194)", "shape": "a free-standing (11-20) film", "atoms_in_the_bare_cut's_repeat": "Al30Ir10", "nominal_thickness_nm_at_r²SCAN's_lattice": 1.07, "series": ["The (11-20) films of Al3Ir (space group P6_3/mmc)", "Conductors' bare films of about 1.15 nm in thickness"], "about": "The ballistic conductance counts the channels that are open along the current, with the atoms at rest. It's the most that this perfect periodic structure could pass, with ideal contacts, and isn't a resistivity: a real line conducts far less once it's longer than a mean free path, and roughness can scatter its surface's states most.", "method": "Plane-wave PAW DFT in VASP, in r²SCAN, PBEsol, RPBE and PBEsol+SOC, at 450 eV, with the datasets Al and Ir, about 15 Å of vacuum and no dipole correction. The structure is r²SCAN's, and in PBEsol and RPBE it's scaled evenly to that method's own bulk volume, without being relaxed again. PBEsol+SOC adds spin–orbit coupling to PBEsol's converged potential, without further self-consistency. The self-consistent run, which gives the work function, has a Gaussian smearing of 0.06 eV, and k-points that span 60 Å or more. In its fixed potential we took the bands and their slopes at 42 k-points in r²SCAN. Our own script then continued each level linearly across its cell of that mesh, found the chemical potential at 300 K, and averaged the number of open channels over the electrons' energies. The bulk's values are calculated likewise, along the same direction. The nominal thickness is that of a layer that holds the conductor's atoms at the bulk's mean volume for an atom. The excess energy is at 0 K, over as much of the bulk crystal as its atoms make. 1 fΩ m² is 10⁻¹⁵ Ω m², and one quantum is 77.5 µS.", "structure_found_by": "It's a flat cut through the crystal. It keeps r²SCAN's bulk lattice along its plane, in the shortest repeat. PBEsol relaxed all its atoms, both as cut and from a shaken start with no symmetry. The shaken one ended no lower, to within 11 meV, so r²SCAN then relaxed the other. Longer repeats and other packings weren't searched, so it needn't be the lowest form, and a real film might reconstruct or break up. r²SCAN's relaxation has 0.1 eV of smearing, and k-points that span 40 Å or more. With those it also tried a start with parallel moments and one with mixed signs. No moment of 0.1 μB stayed that lowers the cell by 3 meV, so the final runs start with no spin.", "tests": "Our sums gave free electrons' exact conductance within 1% in one, two and three dimensions, but they can miscount at a node or a small gap, usually upwards, unless the mesh there is very fine. Several metals' bulk conductances are within about 1% of those that a second code, our DFT code, gave by another method, and CoSi's and CuAl2's within 3%. A finer mesh moved most tested bulks' by at most about 1%. In seven films, of Cu, Ru, Mo, NiAl, MoP, CoSi and NbAs, a cutoff of 600 eV, 5 Å more vacuum, denser k-points or a finer mesh for the bands moved r²SCAN's conductance by at most 1.1%, its excess energy by 0.4% and its work function by 0.03 eV (0.7%). ", "lab_check": "The conductance hasn't been checked against measurements. The work functions missed our check, on 24 clean faces of ten elements, in films of 1.5 nm or more, against Derry, Kern and Worth's recommended values (as arXiv:1902.07811 quotes them). On average r²SCAN's were 0.28 eV (5.9%) off, PBEsol's 0.20 eV (4.2%) and RPBE's 0.41 eV (8.7%), mostly too low, where our mark was 5%. Their changes between faces were 38 to 43% off, against a mark of 35%, though about 89% had the right sign.", "results": {"r²SCAN": {"ballistic_conductance_along": {"[1-100]": {"in_quanta_of_2e2_over_h_per_nm_of_width": 6.02, "per_area_of_the_cross_section_per_fOhm_m2": 0.437, "the_bulk's_per_fOhm_m2": 0.234, "over_the_bulk's": 1.87, "quanta_with_the_chemical_potential_shifted_by_eV": {"-0.2": 6.39, "-0.1": 5.81, "+0.1": 5.58, "+0.2": 4.96}}, "[0001]": {"in_quanta_of_2e2_over_h_per_nm_of_width": 3.4, "per_area_of_the_cross_section_per_fOhm_m2": 0.247, "the_bulk's_per_fOhm_m2": 0.333, "over_the_bulk's": 0.741, "quanta_with_the_chemical_potential_shifted_by_eV": {"-0.2": 3.74, "-0.1": 3.4, "+0.1": 3.43, "+0.2": 3.17}}}, "density_of_states_at_the_chemical_potential_per_eV_and_atom_of_the_conductor": 0.209, "the_bulk's_density_of_states": 0.224, "work_function_eV": 4.64, "excess_energy_eV_per_atom": 0.246, "excess_energy_per_nominal_surface_J_m2": 1.38}, "PBEsol": {"lengths_scaled_by": 0.9998, "ballistic_conductance_along": {"[1-100]": {"in_quanta_of_2e2_over_h_per_nm_of_width": 6.22, "per_area_of_the_cross_section_per_fOhm_m2": 0.451, "the_bulk's_per_fOhm_m2": 0.264, "over_the_bulk's": 1.71, "quanta_with_the_chemical_potential_shifted_by_eV": {"-0.2": 6.77, "-0.1": 6.44, "+0.1": 5.61, "+0.2": 5.4}}, "[0001]": {"in_quanta_of_2e2_over_h_per_nm_of_width": 3.58, "per_area_of_the_cross_section_per_fOhm_m2": 0.26, "the_bulk's_per_fOhm_m2": 0.392, "over_the_bulk's": 0.663, "quanta_with_the_chemical_potential_shifted_by_eV": {"-0.2": 3.91, "-0.1": 3.61, "+0.1": 3.53, "+0.2": 3.91}}}, "density_of_states_at_the_chemical_potential_per_eV_and_atom_of_the_conductor": 0.243, "the_bulk's_density_of_states": 0.249, "work_function_eV": 4.63, "excess_energy_eV_per_atom": 0.252, "excess_energy_per_nominal_surface_J_m2": 1.41}, "RPBE": {"lengths_scaled_by": 1.0118, "ballistic_conductance_along": {"[1-100]": {"in_quanta_of_2e2_over_h_per_nm_of_width": 6.0, "per_area_of_the_cross_section_per_fOhm_m2": 0.431, "the_bulk's_per_fOhm_m2": 0.255, "over_the_bulk's": 1.69, "quanta_with_the_chemical_potential_shifted_by_eV": {"-0.2": 6.78, "-0.1": 6.71, "+0.1": 5.49, "+0.2": 5.3}}, "[0001]": {"in_quanta_of_2e2_over_h_per_nm_of_width": 3.45, "per_area_of_the_cross_section_per_fOhm_m2": 0.247, "the_bulk's_per_fOhm_m2": 0.377, "over_the_bulk's": 0.656, "quanta_with_the_chemical_potential_shifted_by_eV": {"-0.2": 3.74, "-0.1": 3.48, "+0.1": 3.42, "+0.2": 3.83}}}, "density_of_states_at_the_chemical_potential_per_eV_and_atom_of_the_conductor": 0.241, "the_bulk's_density_of_states": 0.251, "work_function_eV": 4.47, "excess_energy_eV_per_atom": 0.203, "excess_energy_per_nominal_surface_J_m2": 1.11}, "PBEsol+SOC": {"lengths_scaled_by": 0.9998, "ballistic_conductance_along": {"[1-100]": {"in_quanta_of_2e2_over_h_per_nm_of_width": 4.6, "per_area_of_the_cross_section_per_fOhm_m2": 0.334, "the_bulk's_per_fOhm_m2": 0.261, "over_the_bulk's": 1.28, "quanta_with_the_chemical_potential_shifted_by_eV": {"-0.2": 4.66, "-0.1": 4.61, "+0.1": 4.64, "+0.2": 4.76}}, "[0001]": {"in_quanta_of_2e2_over_h_per_nm_of_width": 3.45, "per_area_of_the_cross_section_per_fOhm_m2": 0.25, "the_bulk's_per_fOhm_m2": 0.379, "over_the_bulk's": 0.662, "quanta_with_the_chemical_potential_shifted_by_eV": {"-0.2": 3.47, "-0.1": 3.19, "+0.1": 3.15, "+0.2": 3.47}}}, "density_of_states_at_the_chemical_potential_per_eV_and_atom_of_the_conductor": 0.264, "the_bulk's_density_of_states": 0.254}}, "agreement_on_the_conductance_per_area": {"[1-100]": {"range_across_methods_as_percent_of_their_mean": 28, "it_is": "above the bulk's in every method"}, "[0001]": {"range_across_methods_as_percent_of_their_mean": 5, "it_is": "below the bulk's in every method"}}, "inside_the_film": {"about": "In r²SCAN. The shares of the conductance along [1-100] weigh each state by its projections on the atoms' spheres, which favour d orbitals.", "layers": 5, "spacings_of_the_top_layers_in_the_bulk_and_here_A": [[2.135, 2.151], [2.135, 2.153], [2.135, 2.153]], "percent_of_the_conductance_by_layer_from_the_top": [["Al6Ir2", 25.9], ["Al6Ir2", 16.2], ["Al6Ir2", 15.8], ["Al6Ir2", 16.2], ["Al6Ir2", 25.9]]}, "structure_in_r²SCAN": {"repeat_A": [[7.3947, 0.0, 0.0], [0.0, 7.7377, 0.0]], "currents'_directions": {"[1-100]": [1.0, 0.0, 0.0], "[0001]": [0.0, -1.0, 0.0]}, "atoms_A": [["Ir", 4.872, 1.934, 7.644], ["Ir", 2.523, -1.934, 7.644], ["Al", 2.503, 0.624, 7.394], ["Al", 4.892, 4.493, 7.394], ["Al", 4.892, -0.624, 7.394], ["Al", 2.503, 3.245, 7.394], ["Al", -0.041, 1.934, 7.353], ["Al", 0.041, -1.934, 7.353], ["Ir", 1.138, 1.934, 9.66], ["Ir", 6.257, -1.934, 9.66], ["Al", 6.15, 0.613, 9.541], ["Al", 1.245, 4.482, 9.541], ["Al", 1.245, -0.613, 9.541], ["Al", 6.15, 3.256, 9.541], ["Al", 3.604, 1.934, 9.646], ["Al", 3.79, -1.934, 9.646], ["Ir", 4.853, 1.934, 11.75], ["Ir", 2.541, -1.934, 11.75], ["Al", 2.41, 0.604, 11.75], ["Al", 4.984, 4.472, 11.75], ["Al", 4.984, -0.604, 11.75], ["Al", 2.41, 3.265, 11.75], ["Al", -0.088, 1.934, 11.75], ["Al", 0.088, -1.934, 11.75], ["Ir", 1.138, 1.934, 13.84], ["Ir", 6.257, -1.934, 13.84], ["Al", 6.15, 0.613, 13.959], ["Al", 1.245, 4.482, 13.959], ["Al", 1.245, -0.613, 13.959], ["Al", 6.15, 3.256, 13.959], ["Al", 3.604, 1.934, 13.854], ["Al", 3.79, -1.934, 13.854], ["Ir", 4.872, 1.934, 15.856], ["Ir", 2.523, -1.934, 15.856], ["Al", 2.503, 0.624, 16.106], ["Al", 4.892, 4.493, 16.106], ["Al", 4.892, -0.624, 16.106], ["Al", 2.503, 3.245, 16.106], ["Al", -0.041, 1.934, 16.147], ["Al", 0.041, -1.934, 16.147]]}, "run_times": ["r²SCAN relaxation of a bulk crystal, in VASP, 2 runs (8 atoms): 83 to 162 s each on 16 vCPUs (AMD EPYC, Intel Xeon).", "r²SCAN bands of a bulk crystal, in VASP (8 atoms): 291 s on 32 vCPUs (AMD EPYC).", "PBEsol relaxation of a bulk crystal, in VASP, 2 runs (8 atoms): 23 to 60 s each on 16 vCPUs (AMD EPYC, Intel Xeon).", "PBEsol bands of a bulk crystal, in VASP (8 atoms): 120 s on 32 vCPUs (Intel Xeon).", "RPBE relaxation of a bulk crystal, in VASP, 2 runs (8 atoms): 17 to 88 s each on 16 vCPUs (AMD EPYC).", "RPBE bands of a bulk crystal, in VASP (8 atoms): 118 s on 32 vCPUs (AMD EPYC).", "PBEsol bands with spin–orbit coupling of a bulk crystal, in VASP (8 atoms): 582 s on 32 vCPUs (Intel Xeon).", "PBEsol relaxation of a film, in VASP, 2 runs (40 atoms): 591 to 1,208 s each on 32 vCPUs (AMD EPYC, Intel Xeon).", "r²SCAN relaxation of a film, in VASP (40 atoms): 1,506 s on 32 vCPUs (AMD EPYC).", "r²SCAN single point of a film, in VASP, 2 runs (40 atoms): 1,088 to 1,619 s each on 32 vCPUs (AMD EPYC, Intel Xeon).", "r²SCAN bands of a film, in VASP (40 atoms): 3,511 s on 32 vCPUs (AMD EPYC).", "r²SCAN single point of a bulk crystal, in VASP (8 atoms): 347 s on 16 vCPUs (AMD EPYC).", "PBEsol bands of a film, in VASP (40 atoms): 1,741 s on 32 vCPUs (AMD EPYC).", "PBEsol single point of a bulk crystal, in VASP (8 atoms): 83 s on 16 vCPUs (Intel Xeon).", "RPBE bands of a film, in VASP (40 atoms): 1,463 s on 32 vCPUs (Intel Xeon).", "RPBE single point of a bulk crystal, in VASP (8 atoms): 83 s on 16 vCPUs (AMD EPYC).", "PBEsol bands with spin–orbit coupling of a film, in VASP (40 atoms): 4,170 s on 32 vCPUs (AMD EPYC)."]}